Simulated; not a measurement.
{"formula": "Cu2CdSiTe2S2", "space_group": "Fmm2", "property": "large polarons", "method": {"name": "r²SCAN, by Fröhlich's model and Feynman's solution of it, from the band masses, the Born charges and the vibrations at Γ", "program": "dft", "known_error": "In our tests on six simple semiconductors and halides, the electrons' coupling lay within 20% of the value that follows from measurements in five (listed by Devreese, arXiv:cond-mat/0004497) and was half of it in CuCl (whose measured phonon we took from memory), and holes, edges of d or f bands and compounds of Pb, Bi or Po weren't tested."}, "notes": ["Spin–orbit coupling is left out. Where an edge is made of the levels of Te, other than s levels, it can change that carrier's mass severalfold, and the other values change with the mass.", "Masses are in electron masses, at the polar phonons' energy from each band edge, and α is the Fröhlich coupling. The model leaves out short-range forces, which can trap a carrier whatever its α.", "Here k is in the reciprocal vectors of the cell that is given.", "The remaining notes are on the crystal's structure and ground state.", "r²SCAN puts Cu's and Ag's filled d levels too high, so such a compound's gap is typically 0.6 to 1.1 eV too narrow, and can close."], "caution": "Some of these results are doubtful; see the notes after them.", "structure": {"cell": {"a": 8.194, "b": 8.265, "c": 11.006}, "sites": [["Cu", "8b", 0.25, 0.25, 0], ["Cd", "4a", 0, 0, 0.2079], ["Si", "4a", 0, 0, 0.7114], ["Te", "8c", 0, 0.231, 0.859], ["S", "8d", 0.2143, 0, 0.5947]], "relaxed_in": "r²SCAN", "starting_structure": "a calculated one from the Open Quantum Materials Database"}, "values": {"electron_frohlich_coupling": null, "electron_polaron_binding_meV": null, "electron_polaron_mass_m_e": null, "hole_frohlich_coupling": 0.659, "hole_polaron_binding_meV": 16, "hole_polaron_mass_m_e": 0.68, "mean_longitudinal_polar_phonon_meV": 24}, "ground_state": {"method": "r²SCAN", "program": "dft", "energy_above_hull_meV_per_atom": 77, "magnetic_order": "none"}, "notes_on_the_results": {"notes": ["ε∞ is 8.75 and ε₀ is 11.8, and 1/ε∞ − 1/ε₀, as a mean over directions, is 0.0298. The longitudinal polar modes that screen most lie between 6 and 56 meV. One mean stands for them only roughly.", "Electrons, at Γ: the conductivity mass is 0.20, and α uses ⟨√m⟩² = 0.19. Summed over the polar modes, α is 0.34, and with a mean phonon of 24 meV the length √(ħ/2mω) is 29.0 Å. The polaron is bound by 8.0 meV, and its mass is 0.21. None of these numbers for the electrons counts as a value, since in r²SCAN another valley at the zone-boundary point k = (1, 0, 0), or a flat stretch of the band, lies within 0.05 eV of their edge, and the model leaves that out.", "Holes, at the zone-boundary point k = (1, 0, 0): the conductivity mass is 0.56, and α uses ⟨√m⟩² = 0.86. Summed over the polar modes, α is 0.66, and with a mean phonon of 24 meV the length √(ħ/2mω) is 13.7 Å. The polaron is bound by 15.7 meV, and its mass is 0.68. With the band's anisotropy, the coupling adds to the polaron's mass, to first order, as α = 1.10 would in a round band. By direction and band, the masses run from about 0.19 to 3.9 or more, so one mass stands for them only roughly. Another valley at Γ, 0.08 eV further from the gap, is left out.", "Each band within 0.12 eV of an edge is calculated out to 0.4 Å⁻¹ from it, and interpolated smoothly between the calculated directions. The conductivity mass is from the carriers' mean squared speed in those bands, by Boltzmann's weights. Their kT is set to two fifths of the phonons' energy, so that a parabolic band's current would be carried at that energy.", "For the coupling and the range of masses, a band is taken as a parabola in each direction, which understates α and the polaron's mass where it flattens further out. Where it doesn't reach the phonons' energy, the parabola is fitted where it comes nearest to that, and is rough. In the coupling, a split-off band counts by its Boltzmann factor at 300 K, or is left out if it's over 0.04 eV away and flat in some direction. A polaron's mass is the conductivity mass times the factor that Feynman's whole solution gives for the ellipsoid that best fits its band.", "With so narrow a calculated gap, ε∞ and a light band's mass can be far off, and the polarons' values with them."]}, "run_times": {"this_property": ["r²SCAN DFPT Γ-point phonons, permittivity and Born charges with their ground state (8 atoms, 200 k-points, further k-points of its own for the field's response): 84 s on 16 vCPUs (AMD EPYC).", "r²SCAN single point with band energies, 6 runs (8 atoms, 128 k-points): from 12 s (bands at 4 k-points) to 48 s (bands at 56 k-points) on 4 vCPUs (Intel Xeon), summing to 2.6 min.", "Together these used 33 vCPU-minutes."]}}